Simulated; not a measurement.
{"formula": "Sb2Te3", "space_group": "R-3m", "property": "sound speeds, the Debye temperature, and rough estimates of the thermal conductivity", "method": {"name": "Christoffel's equation for sound, starting from the crystal as relaxed in MS2", "program": "VASP 6.6.1", "run_in": "MS2", "by_quantity": ["Debye temperature, longitudinal speed of sound, transverse speed of sound: MS2, from the elastic constants"], "in_general": "The elastic constants, from strained cells in the ground state's own method, give the speeds and the Debye temperature. Cahill's model gives the conductivity of a glass, and Slack's formula a rough one for the crystal, with no scattering calculated and the anharmonicity guessed from Poisson's ratio. In our test on 51 measured crystals, with r²SCAN's elastic constants, Slack's was typically off by a factor of 2.6, either way. The ground state's own program gives the stresses. Our own scripts fit the elastic constants to them, and apply the published formulas.", "caveats": ["MS2 has no long-range dispersion forces, so any speed that rests on contacts between neutral layers, chains or molecules is unsure."]}, "notes": ["MS2 has no long-range dispersion forces, so any speed that rests on contacts between neutral layers, chains or molecules is unsure."], "values": {"longitudinal_sound_speed_of_a_polycrystal_in_km/s": 1.97, "shear_sound_speed_of_a_polycrystal_in_km/s": 1.31, "Debye_mean_of_the_sound_speeds_in_km/s": 1.17, "highest_sound_speed_in_any_direction_in_km/s": 3.2, "lowest_sound_speed_in_any_direction_in_km/s": 0.51, "acoustic_impedance_of_a_polycrystal_in_MRayl": 12.4, "Debye_temperature_from_the_elastic_constants_in_K": 109, "least_lattice_thermal_conductivity_at_300_K_by_Cahill's_model_in_W/(m_K)": 0.25, "lattice_thermal_conductivity_at_300_K_by_Slack's_formula_in_W/(m_K)": 2.1}, "structure": {"cell": {"a": 4.265, "c": 31.461}, "sites": [["Sb", "6c", 0, 0, 0.3958], ["Te", "3a", 0, 0, 0], ["Te", "6c", 0, 0, 0.217]], "relaxed_in": "MS2", "starting_structure": "a measured one from the Crystallography Open Database"}, "notes_on_the_results": {"notes": ["Sound, from the elastic constants by VASP's MS2: in a polycrystal 1.97 km/s lengthwise and 1.31 in shear, from a bulk modulus of 9.9 GPa, a shear modulus of 10.9 GPa and a density of 6.29 g/cm³. Its acoustic impedance is 12.4 MRayl.", "The three waves' speeds in km/s are 3.16, 2.07 and 1.24 along a; 1.40, 1.40 and 0.54 along c. Over all directions they range from 0.51 to 3.20.", "Debye temperature: 109 K, from a mean speed of 1.17 km/s, which is over the single crystal's directions and weights the slowest waves most.", "Cahill's model gives 0.25 W/(m K) at 300 K for the conductivity that its lattice would have as a glass, which is roughly the least that it could have.", "Slack's formula gives 2.1 W/(m K) at 300 K, for 5 atoms in the primitive cell and a Grüneisen parameter of 0.97, which is only guessed from Poisson's ratio, 0.10. No scattering of phonons was calculated."]}, "run_times": {"this_calculation": ["The learned potential PET-OMat, finite-difference Hessian to precondition DFT's relaxation, 5 runs (5 atoms): 9 to 12 s each on 4 vCPUs, summing to 50 s.", "VASP, MS2 relaxation in a fixed cell for the elastic constants, 5 runs (5 atoms, 16×16×16 k-mesh): from 18 min to 86 min (both of those: 5 steps) on 32 vCPUs, summing to 4.5 h.", "VASP, MS2 single point for the elastic constants (5 atoms, 16×16×16 k-mesh): 6.0 min on 16 vCPUs (Intel Xeon).", "Together these used 145 vCPU-hours."]}}